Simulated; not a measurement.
{"formula": "Rb2Li2SiO4", "space_group": "P-1", "property": "point defect", "of": {"defect": "Si on Li's site", "site": ["Li", "2i", 0.4287, 0.1857, 0.4387]}, "method": {"name": "DD-RSH-CAM supercell at one k-point, with the atoms held where r²SCAN left them after a search in PBEsol, and corrected for its size", "program": "VASP 6.6.1, with our DFT code for the band gap and the permittivities, and pydefect 0.10.1 for the correction"}, "notes": ["Charges from +3 to +1 were calculated, in a supercell of 72 atoms whose images lie 10.3 Å apart. There, at one mean-value k-point, away from Γ, VASP relaxed twelve defect structures with PBEsol, and then, with r²SCAN, the best at each charge that the defect held. A relaxation stops, often at its first step in the second functional, once it is predicted to gain under 4 meV more in the first or 8 meV in the second, and that gain is counted. One that runs out of steps may have up to 50 meV left. The size correction (after Kumagai and Oba) uses a static permittivity of 7.0 to 9.9 by axis. Of two sites it is on the one that is lowest at a charge of +3, by 0.23 eV in PBEsol. Its other charges were started only there, and on another site its levels may differ.", "Only the nearest neighbours are listed, so longer bonds may be left out.", "In our tests on nine oxides of Zn, Cd or main-group metals, DD-RSH-CAM's gap was always wider than the measured one, by 0.7 eV on average. So this gap may be too wide, and levels may lie nearer one edge or both than is given.", "The remaining notes are on the crystal's structure and ground state.", "The gap in r²SCAN is typically 20 to 30% too narrow, by our tests."], "caution": "Some of these results are doubtful; see the notes after them.", "structure": {"cell": {"a": 5.458, "b": 5.634, "c": 8.672, "alpha": 83.65, "beta": 74.92, "gamma": 85.94}, "sites": [["Rb", "2i", 0.025, 0.1521, 0.2651], ["Rb", "2i", 0.2911, 0.7256, 0.0205], ["Li", "2i", 0.1971, 0.593, 0.4197], ["Li", "2i", 0.4287, 0.1857, 0.4387], ["Si", "2i", 0.3535, 0.3137, 0.72], ["O", "2i", 0.1398, 0.3581, 0.6128], ["O", "2i", 0.2298, 0.2057, 0.9023], ["O", "2i", 0.4196, 0.8663, 0.3807], ["O", "2i", 0.4994, 0.5598, 0.7191]], "relaxed_in": "r²SCAN", "starting_structure": "a calculated one from the Materials Project"}, "values": {"host_band_gap_eV": 8.23, "stable_charges": null, "transition_levels": [{"charges": "+3/+1", "above_valence_band_eV": 4.36, "below_conduction_band_eV": 3.88}, {"charges": "+1/0", "above_valence_band_eV": null, "below_conduction_band_eV": null}]}, "ground_state": {"method": "r²SCAN", "program": "our DFT code", "energy_above_hull_meV_per_atom": 0, "magnetic_order": "none"}, "notes_on_the_results": {"notes": ["VASP then ran DD-RSH-CAM on three of the defect's structures and on the perfect cell, with the atoms held. Those are the states that were stable in r²SCAN or might become so, and the hybrid hasn't tested any other charge. The valence-band top is the perfect cell's highest level, moved by r²SCAN's step from its k-point to the true top, and the gap of 8.2 eV is DD-RSH-CAM's by our DFT code. DD-RSH-CAM's share of exact exchange falls from 100% at short range to 38% at long range, which is the inverse of the crystal's electronic permittivity, and is half way between at 0.3 Å.", "The study in r²SCAN has these doubts. No charge more negative than +1 was calculated. The defect may rearrange again to take more carriers, so which of those are stable isn't known. The hybrid ran only on its structures, so a level beside a charge of 0 isn't settled here either.", "As the Fermi level rises through the gap, the defect's charge seems to go from +3 to +1, then 0. (+3/+1) lies 4.36 eV above the valence-band top and 3.88 eV below the conduction-band bottom. It takes more than one electron at once (negative U), and there the charge +2 lies 0.32 eV higher. (+1/0) isn't settled: at a charge of 0, its electron might trap itself in so polar a crystal, and no distortion that would trap it was calculated. It isn't known whether the defect can turn negative.", "Counting from the valence-band top, the study from r²SCAN's energies, in HSE06's gap of 5.7 eV, has (+3/+1) at 2.48 eV; (+1/0) not settled. That puts (+3/+1) 3.25 eV below HSE06's conduction-band bottom. Not all of that study's levels are settled.", "At a charge of +3, it has 4 O at 1.61 to 1.68 Å, where Li had 4 O at 1.86 to 2.14 Å. At a charge of +1, it has 3 O at 1.72 to 1.75 Å, where Li had 4 O at 1.86 to 2.14 Å (of which 1 O is now 2.69 Å away), and lies 0.4 Å off the site.", "At a charge of +3, DD-RSH-CAM leaves a force of 0.9 eV/Å, net of any in the perfect cell, on an atom, so that state might gain up to some tenths of an eV by relaxing."], "on_the_method": {"known_error": "This sort of defect wasn't checked systematically, but donors' levels deeper than 0.1 eV were 0.4 eV from measured ones on average, and anion vacancies' 0.2 eV."}}, "run_times": {"this_property": ["Our DFT code, r²SCAN DFPT permittivity and Born charges with their ground state (18 atoms, 36 k-points, further k-points of its own for the field's response): 27 s on 16 vCPUs (Intel Xeon).", "Our DFT code, RPA@r²SCAN dielectric matrix at one q-point with its ground state (18 atoms, 2 k-points, 1,067 empty bands, 150 eV screening cutoff): 38 s on 16 vCPUs (Intel Xeon).", "Our DFT code, DD-RSH-CAM single point (18 atoms, 24 k-points): 96 s on 16 vCPUs (Intel Xeon).", "Our DFT code, DD-RSH-CAM's screened stand-in single point with band energies (18 atoms, 24 k-points, bands at 1 k-point): 78 s on 16 vCPUs (Intel Xeon).", "Our DFT code, r²SCAN single point (18 atoms, 36 k-points): 9 s on 4 vCPUs (Intel Xeon).", "Our DFT code, HSE06 single point with band energies (18 atoms, 24 k-points, bands at 1 k-point): 49 s on 16 vCPUs (AMD EPYC).", "Our DFT code, r²SCAN single point with band energies (18 atoms, 84 k-points, bands at 4 k-points): 8 s on 16 vCPUs (Intel Xeon).", "Our DFT code, r²SCAN DFPT Γ-point phonons, permittivity and Born charges with their ground state (18 atoms, 36 k-points, further k-points of its own for the field's response): 1.7 min on 4 vCPUs (Intel Xeon 6975P-C).", "pydefect, finite-size charge corrections, 18 runs: 2 to 3 s each on 4 vCPUs, summing to 44 s.", "Its runs, timed or not, include those on the perfect crystal, and the semilocal search for the defect's structures."]}}